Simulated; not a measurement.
{"formula": "ScRhInAl4", "space_group": "P4/mmm", "property": "plasma frequency and Fermi velocity", "method": {"name": "r²SCAN", "program": "The DFT code and BoltzTraP2 26.3.1", "known_error": "In our tests on 28 metals, its plasma frequencies missed the measured ones by 13% in the median and were mostly too high, most of all in the magnets Fe and FeSn, at 1.7 and 2.6 times the measured."}, "notes": ["BoltzTraP2 interpolated the bands from 165 irreducible k-points. The sums over the Fermi surface are at 300 K, without spin–orbit coupling. The plasma frequency is Drude's, unscreened. All electrons are taken to have one mean free path λ, which isn't calculated. Correlations that make electrons heavier are left out."], "structure": {"cell": {"a": 4.271, "c": 6.812}, "sites": [["Sc", "1a", 0, 0, 0], ["Rh", "1b", 0, 0, 0.5], ["In", "1c", 0.5, 0.5, 0], ["Al", "4i", 0, 0.5, 0.3042]], "relaxed_in": "r²SCAN", "starting_structure": "a calculated one from the Open Quantum Materials Database"}, "values": {"plasma_frequency_eV": 4.68, "rms_fermi_velocity_1e5_m_per_s": 7.21, "resistivity_times_mean_free_path_1e-16_ohm_m2": 16.7, "lowest_plasma_frequency_eV": 3.66, "highest_plasma_frequency_eV": 5.11, "resistivity_times_mean_free_path_along_best_axis_1e-16_ohm_m2": 14.2, "resistivity_times_mean_free_path_along_worst_axis_1e-16_ohm_m2": 25.5}, "ground_state": {"method": "r²SCAN", "program": "dft", "energy_above_hull_meV_per_atom": 30, "magnetic_order": "none"}, "notes_on_the_results": {"notes": ["The plasma frequency is 5.11 eV in the ab plane and 3.66 along c, with a root mean square of 4.68. On their own k-mesh, these sums have 0.29 states per eV and atom at the Fermi level.", "The resistivity times λ is 14.2 × 10⁻¹⁶ Ω m² in the ab plane and 25.5 along c, with a harmonic mean of 16.7."]}, "run_times": {"this_property": ["r²SCAN single point with band energies, 2 runs (7 atoms, 384 k-points): 12 s (bands at 72 k-points) and 18 s (bands at 165 k-points) on 4 vCPUs (Intel Xeon).", "r²SCAN single point with band energies (7 atoms, 384 k-points, bands at 320 k-points): 6 s on 16 vCPUs (AMD EPYC).", "BoltzTraP2, band interpolation and Boltzmann transport, 2 runs (7 atoms, 4 bands): 10 s (165 irreducible k-points) and 11 s (72 irreducible k-points) on 4 vCPUs (AMD EPYC).", "Together these used 5.0 vCPU-minutes."]}}